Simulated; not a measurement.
{"formula": "CrRuZn", "space_group": "I4mm", "property": "electric field gradients and quadrupole couplings", "method": {"name": "r²SCAN", "program": "dft", "known_error": "In our tests on 74 crystals, none a known magnet or with a U, 83 quadrupole couplings lay typically 10% from the measured ones, but small ones can be far off, and in four salts with nearly degenerate d orbitals Fe's Mössbauer splittings were mostly 1.6 to 3 times too large."}, "notes": ["The gradients are for atoms at rest. Vzz is the tensor's principal value of largest size. A coupling is the size of eQVzz/h, for the isotope's tabulated quadrupole moment Q (Stone, IAEA, INDC(NDS)-0833, 2021).", "The gradients are those of the magnetic state, whose order, uneven filling of the orbitals or slight distortion can give a site a gradient or an asymmetry that the structure's symmetry forbids. Where it makes a site's atoms differ, the largest is given. An NQR line leaves out the hyperfine field of that order, which would split it.", "The remaining notes are on the crystal's structure and ground state.", "r²SCAN puts the magnetic metals Cr, Fe and Co too low in energy beside many of their compounds, so one that has been made can seem unstable, most of all where that element is among its competing phases.", "r²SCAN can give a metal moments that are too large, or that the real one lacks, and can choose the wrong order.", "r²SCAN's large moments on Cr made several metals' volumes over 5% too large in our tests."], "caution": "Some of these results are doubtful; see the notes after them.", "structure": {"cell": {"a": 3.046, "c": 8.665}, "sites": [["Cr", "2a", 0, 0, 0], ["Ru", "2a", 0, 0, 0.3431], ["Zn", "2a", 0, 0, 0.6724]], "relaxed_in": "r²SCAN", "starting_structure": "a calculated one from the Alexandria database"}, "values": {"sites": {"Cr": {"Vzz_1e21_V_per_m2": -0.8, "asymmetry": 0.0, "isotope": "53Cr", "quadrupole_coupling_size_MHz": 2.92, "highest_NQR_line_MHz": 1.46}, "Ru": {"Vzz_1e21_V_per_m2": -4.68, "asymmetry": 0.0, "isotope": "101Ru", "quadrupole_coupling_size_MHz": 52.1, "highest_NQR_line_MHz": 15.6}, "Zn": {"Vzz_1e21_V_per_m2": -2.58, "asymmetry": 0.0, "Vzz_axis": "along c (along its bonds to Cr and Ru)", "isotope": "67Zn", "quadrupole_coupling_size_MHz": 7.62, "highest_NQR_line_MHz": 2.29}}}, "ground_state": {"method": "r²SCAN", "program": "dft", "energy_above_hull_meV_per_atom": 68, "magnetic_order": "antiferromagnetic"}, "notes_on_the_results": {"notes": ["At Cr and Ru, a coarser mesh of k-points may change the gradient by up to a quarter, or by 0.04 × 10²¹ V/m² where it is small."]}, "run_times": {"this_property": ["r²SCAN single point with electric field gradients, 2 runs (6 atoms, spin-polarised): 23 s (2,250 k-points) and 37 s (4,800 k-points) on 16 vCPUs (AMD EPYC)."]}}